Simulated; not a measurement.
{"formula": "Mg4Rh7P6", "space_group": "Im-3m", "property": "electron–phonon coupling and superconductivity", "method": {"name": "Harmonic phonons and their coupling to the electrons by linear response in r²SCAN, without spin–orbit coupling, and then the isotropic Eliashberg equations, with an assumed μ* of 0.13, the conventional value (arXiv:cond-mat/9604124), which we take at the phonons' root mean square energy", "program": "dft", "known_error": "In our tests on 39 superconductors it gave 0.3 to 5.5 times the measured transition temperature, and typically 1.3 times, on 20 its λ was typically 1.5 times the value inferred from experiment, and a few metals that hardly superconduct, or don't, got transitions of up to 12 K."}, "notes": ["The mesh of phonons stands for a supercell 14 Å wide. The electrons' smearing of 0.4 eV, with which the phonons were calculated, can hide a weak charge-density wave. For the sums over the Fermi surface, the phonons and their coupling were interpolated onto a much denser mesh.", "A transition temperature of zero means that none was found down to 0.1 K.", "Our own script gets the gap at 0 K, which is Δ and not 2Δ, from the isotropic transition by Mitrović's fit, the coherence length from that gap, and the penetration depth from λ and the plasma energy, as means over directions for a crystal without defects."], "caution": "Some of these results are doubtful; see the notes after them.", "values": {"electron_phonon_coupling_lambda": 0.36, "lambda_by_the_element_that_moves": {"Mg": 0.07, "Rh": 0.19, "P": 0.09}, "three_lowest_branches_share_of_lambda_percent": 8, "most_strongly_coupled_share_of_the_zone_that_gives_half_of_lambda_percent": 43, "superconducting_temperature_K": 0.17, "superconducting_temperature_at_other_mu_star_K": {"0.10": 0.51, "0.16": 0}, "superconducting_temperature_anisotropic_K": 0.17, "superconducting_temperature_by_mcmillans_formula_K": 0.2, "superconducting_temperature_by_allen_and_dynes_formula_K": 0.2, "superconducting_gap_meV": 0.026, "london_penetration_depth_nm": 96, "coherence_length_nm": 1900, "sommerfeld_coefficient_with_phonon_enhancement_mJ_per_K2_per_mol_of_formula_units": 16, "states_of_both_spins_at_fermi_level_per_eV_per_atom": 0.3, "plasma_energy_eV": 2.4, "root_mean_square_fermi_speed_1e6_m_per_s": 0.32, "coupling_weighted_logarithmic_mean_phonon_energy_meV": 22, "coupling_weighted_root_mean_square_phonon_energy_meV": 27, "lambda_times_mean_square_phonon_energy_meV2": 260, "phonon_energy_below_which_half_of_lambda_lies_meV": 22, "highest_phonon_energy_meV": 48}, "structure": {"cell": {"a": 7.849}, "sites": [["Mg", "8c", 0.25, 0.25, 0.25], ["Rh", "2a", 0, 0, 0], ["Rh", "12d", 0.25, 0, 0.5], ["P", "12e", 0.3198, 0, 0]], "relaxed_in": "r²SCAN", "starting_structure": "a measured one from the Crystallography Open Database"}, "ground_state": {"method": "r²SCAN", "program": "dft", "energy_above_hull_meV_per_atom": 0, "magnetic_order": "none"}, "notes_on_the_results": {"notes": ["The density of states is averaged over much less than 0.1 eV, and a mean over that range differs from it.", "The anisotropic transition temperature is from equations that let the gap vary over the Fermi surface, and follow the density of states away from the Fermi level. At a quarter of that temperature, the middle 90% of the states at the Fermi level have gaps of 0.022 to 0.027 meV, a spread of 22% of their mean. With a transition under 1 K, that spread is unsure, and isn't among the values.", "With an eighth of the points on the mesh for the Fermi surface, λ comes out 13% higher, and the transition 0.3 K higher. That is usually mostly the coarser mesh's own error, and no error bar. The density of states on the mesh for the Fermi surface is 4% above the converged one, so λ is probably about as much too high. The figure that is given for the states at the Fermi level is the converged one, and not the mesh's. The phonons' own mesh wasn't refined."]}, "run_times": {"this_property": ["r²SCAN single point, 2 runs (17 atoms): 7 s (32 k-points) and 18 s (8×8×8 k-mesh) on 4 vCPUs (AMD EPYC).", "r²SCAN relaxation (17 atoms, 6×6×6 k-mesh, 3 steps): 8 s on 16 vCPUs (AMD EPYC).", "r²SCAN DFPT electron–phonon coupling with its ground state, Boltzmann resistivity and Eliashberg equations (17 atoms, 4×4×4 k-mesh, 2×2×2 q-mesh, 12×12×12 fine k- and q-mesh): 48 min on 60 vCPUs (Intel Xeon).", "Together these used 48 vCPU-hours."]}}